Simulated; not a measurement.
{"formula": "Pb2ZrTiO6", "space_group": "R3m", "property": "surface energy and band edges", "of": {"face": "(0 0 0 1)", "terminations": ["half a plane of O, with Pb at 0.57 Å beneath it as cut", "half a plane of O, with Ti at 0.91 Å beneath it as cut"]}, "method": {"name": "r²SCAN on a slab", "program": "dft"}, "notes": ["The cut leaves half of one plane on each side, and a face that ends in a whole plane can have very different values.", "The cut breaks 5.3 Pb–O (2.48 Å), 5.3 Ti–O (1.89 Å) and 5.3 Zr–O (2.21 Å) bonds per nm², besides 10.5 Pb–O (2.92 Å) contacts, for the two new faces together.", "The slab's two sides differ, so its energy and stress are their means, and any pair of numbers is in the order of the terminations.", "The slab is bare and stoichiometric. A learned potential (PET-OMat) chose its cut.", "The values leave out spin–orbit coupling.", "The remaining notes are on the crystal's structure and ground state.", "In a wide-gap oxide of Ti, V, Nb, Ta, Mo or W, the gap in r²SCAN is typically 0 to 15% below the measured edge of absorption, by our tests."], "caution": "Some of these results are doubtful; see the notes after them.", "values": {"mean_surface_energy_J_per_m2": null, "ionisation_energy_eV": null, "electron_affinity_eV": null}, "structure": {"cell": {"a": 5.735, "c": 14.245}, "sites": [["Pb", "3a", 0, 0, 0], ["Pb", "3a", 0, 0, 0.4975], ["Zr", "3a", 0, 0, 0.7296], ["Ti", "3a", 0, 0, 0.2297], ["O", "9b", 0.1667, 0.8333, 0.2936], ["O", "9b", 0.1768, 0.8232, 0.7987]], "relaxed_in": "r²SCAN", "starting_structure": "a calculated one from the Materials Project", "slab": {"atoms": 100, "thickness_A": 23.7, "surface_cell": {"a": 5.73, "b": 9.93, "gamma": 90.0}}}, "ground_state": {"method": "r²SCAN", "program": "dft", "energy_above_hull_meV_per_atom": 31, "magnetic_order": "none"}, "notes_on_the_results": {"notes": ["As cut, the slab has an electric field inside, from a polar cut or from charge that passes between its sides, and it wasn't relaxed. Another termination of this face needn't have one. Such a field tilts a slab's levels, and makes its energy depend on its thickness. So its figures are unreliable, and none is given as a value.", "The remaining notes are on the crystal's structure and ground state.", "Another structure of this formula, one from the Materials Project in space group P4mm, lies 10 meV per atom below the crystal."], "on_the_method": {"known_error": "None applies, since it gives no value."}}, "run_times": {"this_property": ["The learned potential PET-OMat, first guess at the structure, which DFT may not use (10 atoms): 7 s on 4 vCPUs (AMD EPYC).", "The learned potential PET-OMat, screening and relaxations of candidate slabs, 5 runs (at most 128 atoms): from 2.8 min (1 face) to 13 min (13 faces) on 16 vCPUs (AMD EPYC), summing to 27 min.", "r²SCAN relaxation in a fixed cell, 2 runs (6 k-points, cell with vacuum): 36 s (40 atoms, 11 steps) and 71 s (60 atoms, 10 steps) on 16 vCPUs (AMD EPYC).", "r²SCAN single point, 19 runs: from 24 s (40 atoms, 12 k-points, cell with vacuum) to 14 min (100 atoms, 60 k-points, cell with vacuum) on 16 vCPUs (AMD EPYC), summing to 56 min.", "r²SCAN single point, 7 runs: from 15 s (10 atoms, 108 k-points) to 37 s (20 atoms, 72 k-points) on 4 vCPUs (AMD EPYC), summing to 2.7 min.", "r²SCAN single point with band energies (60 atoms, 12 k-points, bands at 29 k-points, cell with vacuum): 88 s on 16 vCPUs (AMD EPYC).", "r²SCAN single point with band energies, 2 runs (10 atoms, bands at 1 k-point): 7 s (50 k-points) and 7 s (4×4×4 k-mesh) on 4 vCPUs (AMD EPYC).", "HSE06 single point with band energies (10 atoms, 50 k-points, bands at 2 k-points): 22 s on 16 vCPUs (AMD EPYC).", "HSE06 single point (40 atoms, 6 k-points, cell with vacuum): 11 min on 16 vCPUs (AMD EPYC).", "Together these used 26 vCPU-hours.", "These runs were for 7 cuts of its faces together."]}}